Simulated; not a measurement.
{"material": "amorphous SiO₂/largely crystalline HfO₂ with an oxide layer of 50% Be and 50% Nb, at 10.9×10¹⁴ cations/cm²", "family": "thinner and thicker dipole layers between amorphous silica and largely crystalline hafnia", "design": {"dopant": "Nb", "codopant": "Be", "share": 50, "cations": 12}, "added_cations_1e14_per_cm2": {"Be": 5.44, "Nb": 5.44}, "method": "Learned potentials made this structure. NEP89 quenched the two films, and PET-MAD relaxed them, and then, with every mass set to 25 u, melted the middle of the stack at 5000 K, held it at 3200 K for 4.5 ps, cooled it to 1400 K in 9 ps and then to 100 K, and relaxed it. r²SCAN at 500 eV (PAW, Γ point, dipole correction) then relaxed it for up to 12 steps, towards 0.12 eV/Å. Atoms tagged 0 stayed where the potentials put them, and those tagged 2 moved as one body. The undoped stacks' and crystalline oxides' values were calculated beforehand in the DFT code, with the same PAW files. A threshold shift is the vacuum step of a blank, which is the same stack with a layer of HfO₂, less this stack's. The blank's layer has as many cations as this one. What HSE06 adds to the blank is taken from a blank with eight. No cell was tested for whether bonds still join the silica to the hafnia.", "check_against_measurements": "At this dose the method failed its check. With La, Al and Y, mean shifts from the blank were 0.37 V off, where predicting no shift gives 0.29, though the three came out in the measured order. From the stack with no layer, which wasn't the check's zero, they were 0.20 V off. The measured values were interpolated or scaled from other doses, and the other elements and quantities are unchecked at this one. No measured shift was compared for Be. No measured shift was compared for Nb.", "limits": "There is no silicon channel, gate metal or fixed charge, and the layer was put at the interface by hand. The potentials have no explicit long-range electrostatics. PET-MAD's energies favour large dipoles more than r²SCAN's do, so it probably exaggerates differences between layers. The slab's free faces can set its gap. The melt's height is fixed by an assumed volume for each oxide, which the added thickness mostly repeats.", "note": "This is one small glass. Its step scatters from glass to glass by 0.6 to 1.2 V, depending on the layer, so only the mean of many is a prediction. A state's shares are as the DFT code divides it among the atoms, and another division would give other shares.", "zero_of_the_shifts": "The blank only adds HfO₂ to HfO₂, which should shift nothing, yet its vacuum step lies 0.41 ± 0.05 V from that of the stack with no layer, for an unknown cause. So the zero of these shifts is unsure by about that much, and those from the blank were mostly more negative than the measured ones. This layer's mean shift is negative from the blank and positive from the stack with no layer, so the calculation doesn't show which way it moves a threshold.", "threshold_shift_of_all_cells_V": {"mean": -0.128, "standard_error": 0.07, "cells": 126, "mean_from_the_stack_with_no_layer": 0.292}, "r2SCAN": {"vacuum_step_hafnia_less_silica_eV": -1.199, "slab_gap_eV": 3.54, "highest_filled_state_shares": {"Si": 0.0, "O": 0.95, "Hf": 0.05, "Nb": 0.0, "Be": 0.0}, "lowest_empty_state_shares": {"Si": 0.0, "O": 0.31, "Hf": 0.04, "Nb": 0.65, "Be": 0.0}, "threshold_shift_V": -0.946, "largest_force_left_eV_per_angstrom": 0.081, "dopants": {"Be": {"effective_coordination_number": 3.3, "oxygen_bond_angstrom": 1.587, "share_of_its_oxygens_on_Si": 0.11, "share_of_its_oxygens_on_Hf": 0.53}, "Nb": {"effective_coordination_number": 4.77, "oxygen_bond_angstrom": 1.93, "share_of_its_oxygens_on_Si": 0.06, "share_of_its_oxygens_on_Hf": 0.71}}, "Si_O_Si_bridges": 45, "oxygens_on_one_Si": 6, "O_O_bonds": 0}, "structure_from_the_learned_potentials": {"cell_angstrom": [10.5, 10.5, 30.0], "elements": "Si O O Si O O Si O O O O O O O O O O O Si Si O Si O O O O Si Si O O Si O O Si Si O Si O Si Si O O O O Si Si O O O O O O O Si Si O O O Si Si Si O O Si O O O Si O O O Si O Hf Hf O Hf O O O Hf O O Hf O O O O O O Hf Hf Hf O O O O Hf O Hf Hf O O Hf Hf O O Hf O Hf Hf O Hf O Hf O Hf O O O O O Hf O O Hf O O O Hf O O O O O O O O O O O Hf O Hf Nb Be O O O O O O O Nb Be O O O Nb Be O O O O Be O O Nb Nb Be O O Be O O O Nb", "tags": "110110010111001001101111011001000100010100000111100100100011011010001010111222122112212221121211222211121221122221121111221122121121211221221112111111111111111111111111111111111", "positions_angstrom": [[4.668, 9.989, 11.681], [3.716, 6.729, 9.89], [6.627, 9.704, 5.543], [9.527, 5.101, 11.754], [0.751, 8.374, 12.925], [6.718, 4.893, 7.737], [4.509, 2.993, 8.45], [5.915, 2.866, 9.24], [7.6, 8.615, 7.835], [1.13, 1.022, 12.449], [5.484, 6.095, 11.812], [4.365, 3.665, 11.851], [5.556, 5.339, 5.4], [1.045, 4.351, 6.06], [4.304, 10.037, 10.082], [8.348, 3.036, 8.4], [1.243, 9.675, 5.674], [7.151, 4.88, 10.24], [1.221, 7.104, 12.017], [0.204, 8.68, 6.45], [6.207, 10.308, 12.094], [7.748, 3.028, 12.931], [3.689, 0.496, 12.516], [7.409, 2.056, 11.643], [4.457, 6.346, 7.519], [9.152, 3.806, 12.646], [4.06, 6.964, 11.449], [7.862, 9.688, 6.62], [9.864, 2.401, 6.363], [9.894, 4.565, 10.24], [4.021, 10.445, 8.56], [7.293, 3.114, 5.952], [2.915, 6.08, 5.427], [0.373, 3.27, 9.941], [3.371, 5.82, 8.582], [4.822, 3.277, 6.87], [7.117, 3.914, 8.981], [9.176, 8.249, 9.929], [1.555, 5.878, 6.316], [6.974, 6.281, 11.016], [3.652, 4.265, 8.999], [3.831, 10.454, 5.439], [1.917, 5.953, 7.897], [3.85, 1.557, 8.649], [6.113, 4.17, 6.398], [10.477, 0.657, 11.385], [6.737, 7.632, 10.16], [1.096, 7.545, 10.43], [6.636, 4.13, 13.176], [1.891, 1.73, 6.292], [5.171, 9.845, 7.578], [10.102, 1.923, 10.429], [8.015, 0.734, 7.108], [0.844, 2.901, 6.797], [7.549, 0.455, 11.424], [9.223, 9.119, 5.942], [2.683, 10.059, 7.724], [0.941, 3.118, 8.41], [0.21, 8.677, 9.662], [7.723, 8.734, 9.443], [2.395, 0.167, 6.237], [2.746, 6.566, 12.285], [9.046, 0.098, 11.995], [8.362, 2.306, 6.929], [0.59, 10.071, 10.351], [4.749, 7.971, 5.52], [0.517, 7.113, 6.059], [4.431, 6.442, 5.905], [7.474, 10.272, 9.924], [0.293, 8.938, 8.057], [1.66, 3.439, 10.872], [5.069, 9.499, 5.979], [8.37, 0.764, 17.131], [6.706, 2.102, 20.539], [9.163, 0.498, 18.951], [3.679, 9.089, 22.781], [4.796, 7.34, 23.07], [6.162, 0.338, 24.542], [3.623, 3.129, 17.709], [3.678, 5.594, 22.781], [4.794, 0.339, 23.067], [3.454, 7.619, 17.248], [7.533, 3.882, 21.036], [7.46, 9.083, 24.17], [3.679, 2.091, 22.779], [5.077, 7.372, 20.977], [8.93, 5.586, 22.782], [6.206, 2.083, 22.584], [8.604, 0.333, 24.592], [0.611, 0.971, 18.463], [2.896, 2.511, 12.053], [2.211, 9.088, 24.174], [1.134, 5.598, 20.452], [3.355, 3.841, 24.594], [0.541, 10.375, 14.811], [5.061, 3.731, 20.953], [8.604, 3.832, 24.591], [4.794, 3.842, 23.067], [8.609, 7.335, 24.598], [7.456, 2.083, 24.168], [3.741, 7.267, 19.378], [2.107, 4.848, 16.29], [1.058, 3.524, 18.694], [2.209, 2.09, 24.169], [2.262, 0.672, 14.273], [0.913, 3.84, 24.543], [8.931, 9.083, 22.781], [0.806, 8.797, 20.43], [0.616, 7.0, 18.864], [10.048, 7.335, 23.073], [10.044, 3.835, 23.068], [0.96, 9.078, 22.59], [7.459, 5.584, 24.17], [0.046, 0.376, 20.862], [6.29, 9.081, 20.47], [3.36, 7.342, 24.6], [1.108, 2.222, 20.353], [10.171, 7.15, 21.01], [2.382, 3.978, 20.855], [5.03, 0.276, 20.845], [6.207, 9.081, 22.586], [6.167, 7.335, 24.544], [1.875, 10.294, 17.456], [5.084, 5.512, 19.178], [6.163, 3.838, 24.542], [2.208, 5.59, 24.173], [2.324, 9.24, 19.169], [0.956, 2.083, 22.586], [8.434, 5.314, 19.355], [1.37, 6.591, 16.942], [6.207, 5.585, 22.585], [0.847, 8.718, 16.735], [0.957, 5.584, 22.588], [5.781, 1.878, 16.369], [10.266, 3.914, 20.904], [3.355, 0.341, 24.592], [8.928, 2.082, 22.778], [9.639, 9.009, 19.182], [0.917, 7.334, 24.549], [0.913, 0.34, 24.543], [7.544, 0.153, 20.203], [6.612, 5.624, 20.498], [7.529, 7.474, 20.133], [10.045, 0.334, 23.068], [0.057, 8.553, 14.763], [8.837, 3.866, 20.113], [6.156, 8.875, 15.988], [0.834, 6.881, 15.072], [9.895, 5.818, 17.196], [10.296, 3.315, 16.238], [2.666, 5.556, 18.932], [2.085, 1.473, 16.231], [2.573, 2.582, 13.955], [7.56, 2.164, 16.127], [5.438, 4.489, 12.392], [4.414, 8.432, 11.995], [2.314, 7.274, 20.836], [8.338, 6.255, 11.864], [3.773, 3.859, 19.469], [4.728, 1.949, 17.539], [7.885, 3.856, 16.733], [3.319, 9.816, 15.611], [7.923, 2.086, 14.263], [8.019, 7.73, 17.429], [7.649, 8.377, 16.081], [0.312, 5.828, 12.361], [5.242, 8.701, 18.76], [1.518, 3.221, 16.885], [4.605, 9.146, 16.882], [9.332, 4.45, 16.72], [8.743, 8.475, 15.005], [8.606, 2.367, 19.512], [4.258, 0.928, 19.574], [5.401, 2.131, 19.031], [2.982, 1.791, 19.914], [4.049, 0.346, 17.891], [9.075, 7.051, 18.731]]}, "structure_after_r2SCAN": {"cell_angstrom": [10.5, 10.5, 30.0], "elements": "Si O O Si O O Si O O O O O O O O O O O Si Si O Si O O O O Si Si O O Si O O Si Si O Si O Si Si O O O O Si Si O O O O O O O Si Si O O O Si Si Si O O Si O O O Si O O O Si O Hf Hf O Hf O O O Hf O O Hf O O O O O O Hf Hf Hf O O O O Hf O Hf Hf O O Hf Hf O O Hf O Hf Hf O Hf O Hf O Hf O O O O O Hf O O Hf O O O Hf O O O O O O O O O O O Hf O Hf Nb Be O O O O O O O Nb Be O O O Nb Be O O O O Be O O Nb Nb Be O O Be O O O Nb", "tags": "110110010111001001101111011001000100010100000111100100100011011010001010111222122112212221121211222211121221122221121111221122121121211221221112111111111111111111111111111111111", "positions_angstrom": [[4.67, 9.931, 11.663], [3.731, 6.728, 9.884], [6.627, 9.704, 5.543], [9.503, 5.016, 11.752], [0.736, 8.286, 12.838], [6.718, 4.893, 7.737], [4.509, 2.993, 8.45], [5.914, 2.868, 9.234], [7.6, 8.615, 7.835], [1.107, 0.951, 12.418], [5.471, 6.028, 11.816], [4.327, 3.59, 11.851], [5.556, 5.339, 5.4], [1.045, 4.351, 6.06], [4.308, 10.001, 10.07], [8.348, 3.036, 8.4], [1.243, 9.675, 5.674], [7.151, 4.862, 10.246], [1.211, 7.01, 11.96], [0.204, 8.68, 6.45], [6.206, 10.261, 12.078], [7.718, 2.932, 12.887], [3.672, 0.419, 12.486], [7.396, 2.012, 11.555], [4.457, 6.346, 7.519], [9.124, 3.724, 12.646], [4.062, 6.913, 11.448], [7.862, 9.688, 6.62], [9.864, 2.401, 6.363], [9.858, 4.483, 10.235], [4.021, 10.445, 8.56], [7.293, 3.114, 5.952], [2.915, 6.08, 5.427], [0.366, 3.213, 9.939], [3.371, 5.82, 8.582], [4.822, 3.277, 6.87], [7.117, 3.914, 8.981], [9.176, 8.19, 9.916], [1.555, 5.878, 6.316], [6.969, 6.244, 11.043], [3.652, 4.265, 8.999], [3.831, 10.454, 5.439], [1.917, 5.953, 7.897], [3.85, 1.557, 8.649], [6.113, 4.17, 6.398], [10.464, 0.585, 11.35], [6.742, 7.594, 10.182], [1.093, 7.441, 10.368], [6.606, 4.027, 13.158], [1.891, 1.73, 6.292], [5.171, 9.845, 7.578], [10.11, 1.838, 10.37], [8.015, 0.734, 7.108], [0.844, 2.901, 6.797], [7.542, 0.407, 11.395], [9.223, 9.119, 5.942], [2.683, 10.059, 7.724], [0.941, 3.118, 8.41], [0.212, 8.607, 9.646], [7.724, 8.686, 9.44], [2.395, 0.167, 6.237], [2.741, 6.5, 12.262], [9.033, 0.046, 11.967], [8.362, 2.306, 6.929], [0.607, 9.979, 10.363], [4.749, 7.971, 5.52], [0.517, 7.113, 6.059], [4.431, 6.442, 5.905], [7.468, 10.223, 9.905], [0.293, 8.938, 8.057], [1.634, 3.369, 10.898], [5.069, 9.499, 5.979], [8.276, 0.392, 16.956], [6.635, 1.69, 20.362], [9.065, 0.079, 18.771], [3.603, 8.645, 22.594], [4.721, 6.897, 22.883], [6.086, -0.106, 24.356], [3.564, 2.777, 17.534], [3.602, 5.151, 22.595], [4.718, -0.104, 22.88], [3.321, 7.23, 17.069], [7.465, 3.465, 20.859], [7.384, 8.64, 23.984], [3.603, 1.648, 22.593], [5.006, 6.94, 20.785], [8.854, 5.143, 22.595], [6.13, 1.64, 22.397], [8.528, -0.11, 24.406], [0.502, 0.62, 18.324], [2.863, 2.436, 12.097], [2.136, 8.644, 23.988], [1.061, 5.156, 20.259], [3.279, 3.398, 24.407], [0.448, 10.19, 14.716], [4.997, 3.301, 20.773], [8.528, 3.388, 24.405], [4.718, 3.399, 22.881], [8.533, 6.892, 24.412], [7.381, 1.639, 23.982], [3.669, 6.836, 19.201], [2.023, 4.553, 16.128], [0.975, 3.19, 18.537], [2.133, 1.646, 23.983], [2.201, 0.46, 14.208], [0.837, 3.396, 24.357], [8.855, 8.64, 22.594], [0.734, 8.369, 20.255], [0.552, 6.594, 18.667], [9.972, 6.892, 22.886], [9.968, 3.391, 22.882], [0.884, 8.635, 22.404], [7.383, 5.141, 23.984], [-0.034, -0.059, 20.69], [6.201, 8.66, 20.288], [3.285, 6.898, 24.414], [1.023, 1.802, 20.178], [10.1, 6.714, 20.814], [2.309, 3.539, 20.691], [4.935, -0.156, 20.652], [6.132, 8.638, 22.4], [6.091, 6.892, 24.357], [1.799, 9.968, 17.347], [5.048, 5.084, 18.988], [6.087, 3.395, 24.355], [2.133, 5.147, 23.987], [2.238, 8.861, 19.008], [0.88, 1.64, 22.399], [8.392, 4.906, 19.181], [1.254, 6.292, 16.703], [6.131, 5.142, 22.399], [0.718, 8.438, 16.592], [0.881, 5.14, 22.401], [5.688, 1.516, 16.185], [10.184, 3.476, 20.725], [3.279, -0.102, 24.406], [8.853, 1.639, 22.591], [9.575, 8.6, 19.004], [0.842, 6.891, 24.362], [0.837, -0.104, 24.356], [7.458, -0.274, 20.024], [6.556, 5.208, 20.317], [7.457, 7.07, 19.957], [9.969, -0.11, 22.882], [-0.047, 8.375, 14.666], [8.763, 3.445, 19.935], [6.038, 8.497, 15.812], [0.717, 6.661, 14.866], [9.79, 5.485, 16.975], [10.205, 2.982, 16.072], [2.635, 5.127, 18.803], [2.013, 1.164, 16.164], [2.55, 2.4, 14.002], [7.468, 1.825, 16.0], [5.411, 4.405, 12.383], [4.42, 8.377, 11.998], [2.24, 6.854, 20.645], [8.329, 6.19, 11.899], [3.709, 3.451, 19.304], [4.647, 1.571, 17.364], [7.786, 3.497, 16.649], [3.198, 9.486, 15.476], [7.866, 1.896, 14.144], [7.919, 7.372, 17.27], [7.546, 8.053, 15.936], [0.319, 5.725, 12.303], [5.151, 8.297, 18.568], [1.426, 2.924, 16.724], [4.495, 8.749, 16.716], [9.224, 4.102, 16.563], [8.638, 8.26, 14.874], [8.53, 1.945, 19.342], [4.183, 0.524, 19.391], [5.326, 1.724, 18.853], [2.89, 1.367, 19.711], [3.977, -0.036, 17.727], [8.994, 6.662, 18.55]]}, "run_times": ["melt and quench of 2 cells with the learned potential PET-MAD, 64 runs (177 atoms): 2,100 to 5,420 s each on 4 vCPUs (AMD EPYC, Intel Xeon).", "r²SCAN relaxation, 127 runs (177 atoms): 115 to 738 s each on 16 vCPUs (AMD EPYC, Intel Xeon).", "HSE06 single point, 4 runs (177 atoms): 435 to 541 s each on 16 vCPUs (AMD EPYC)."]}